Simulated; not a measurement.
{"formula": "BaSnO3", "space_group": "Pm-3m", "property": "an insulator's band gap by Slater's half-occupation idea, a semilocal stand-in for GW", "method": {"name": "the DFT-1/2 method, starting from the crystal as relaxed in r²SCAN", "program": "VASP 6.6.1; Quantum ESPRESSO 7.5 for the free atoms' tabulated potentials", "run_in": "PBEsol-1/2", "in_general": "Ferreira, Marques and Teles's method (2008) adds to PBEsol the change in an atom's potential on losing half an electron, cut off to give the widest gap. It is self-consistent, without spin–orbit coupling. Against Tran and Blaha's measured gaps (2017), ours average 0.3 eV too wide for 32 semiconductors (at worst 1.0), and too narrow for five wide-gap oxides (0.5), seven wide-gap halides (1.0), and copper(I) oxide and halides (0.9). Quantum ESPRESSO's atomic code gives that change in the potential, and VASP the levels. Our own scripts trim the change, add it to the PAW data, choose the shells and radii, and find the band edges.", "caveats": ["Its base functional and its rule for d shells were kept here partly because the alternatives overshot measured gaps further, and this crystal may have been among those compared."]}, "structure": {"cell": {"a": 4.131}, "sites": [["Ba", "1a", 0, 0, 0], ["Sn", "1b", 0.5, 0.5, 0.5], ["O", "3c", 0, 0.5, 0.5]], "relaxed_in": "r²SCAN", "starting_structure": "a measured one from the Crystallography Open Database"}, "values": {"band_gap_in_PBEsol-1/2_in_eV": 2.81, "excess_of_the_least_direct_gap_over_the_band_gap_in_PBEsol-1/2_in_eV": 0.36}, "notes_on_the_results": {"notes": ["Band gap in PBEsol-1/2, by VASP, on the structure that r²SCAN gave: 2.81 eV, indirect, from R to Γ. The least direct gap is 3.17 eV, at Γ.", "In plain PBEsol, the valence top's projection on the atoms' orbitals is 100% O p. Half an electron was taken from O 2p.", "The radius was scanned on a coarser k-mesh, where plain PBEsol gives a gap of 0.75 eV. With O 2p's potential cut off at 1.24, 1.45 and 1.70 Å, the gap is 2.67, 2.78 and 2.31 eV, so 1.38 Å was taken, at the peak of a curve through those.", "With the correction, the projection is 100% O p at the valence top, and 80% Sn s and 18% O s at the conduction bottom.", "Band gap in r²SCAN itself, by our DFT code in the ground state: 1.56 eV, indirect, from R to Γ."]}, "run_times": {"this_calculation": ["VASP, PBEsol-1/2 ground state and band-edge search, with the coarser runs that choose the correction (5 atoms, 128 k-points): 37 s on 16 vCPUs (AMD EPYC)."]}}